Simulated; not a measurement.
{"formula": "PbEuF7", "space_group": "P2_1", "property": "magnetic ground state among collinear orders", "method": {"name": "r²SCAN", "program": "dft", "known_error": "On compounds whose moments are Eu's in our tests, it told rightly whether a magnet has a net moment or is an antiferromagnet in 40 of 65, gave a net moment to 25 of the 51 antiferromagnets, and gave moments to all 6 that have no magnetic order. Its competing phases and elements may have used any of our builds. Put on one zero, their energies agreed within 0.13 meV per atom in nine of ten, but about one magnetic run in fifty ended in another state."}, "notes": ["The moments are spins alone, and a site's is that within a sphere whose radius is about 0.4 of its atom's shortest bond.", "The values with spin–orbit coupling rest on a further run, with no atom moved and the spins started along c. All the others leave it out.", "r²SCAN puts Eu's filled 4f levels too high, which narrows the gap of a compound of divalent Eu or closes it, and its volume can be 5% too small. It also binds trivalent Eu too weakly, by about 0.6 eV for each Eu atom beyond its usual error, in our test against measurement.", "Beside the open 4f shell of trivalent Ce, Eu or Yb, the gap in r²SCAN usually opens at the 4f levels, and was 4 to 8 times too narrow in our tests on five oxides.", "With spin–orbit coupling a gap in r²SCAN is usually too narrow, so it needn't be nearer the real one than the gap without."], "caution": "Some of these results are doubtful; see the notes after them.", "structure": {"cell": {"a": 6.15, "b": 5.801, "c": 8.375, "beta": 102.25}, "sites": [["Pb", "2a", 0.1892, 0, 0.2717], ["Eu", "2a", 0.344, 0.9918, 0.8113], ["F", "2a", 0.0297, 0.2239, 0.7353], ["F", "2a", 0.0888, 0.7032, 0.7337], ["F", "2a", 0.1241, 0.9857, 0.0197], ["F", "2a", 0.2426, 0.9883, 0.5226], ["F", "2a", 0.3705, 0.3058, 0.2876], ["F", "2a", 0.4693, 0.7954, 0.2893], ["F", "2a", 0.4797, 0.6965, 0.9768]], "relaxed_in": "r²SCAN", "starting_structure": "a guess, made by putting other elements into another crystal's structure, and relaxing or resizing it with learned potentials"}, "values": {"magnetic_order": "ferromagnetic", "kind_of_order_is_decided_in_this_method": false, "net_moment_μB_per_formula_unit": 6.0, "magnetisation_T": 0.48, "site_moments_μB": {"Eu": 5.86}, "with_spin_orbit": {"sizes_of_spin_moments_μB": {"Eu": 5.83}, "net_spin_moment_μB_per_formula_unit": 5.98}, "without_it_on_the_same_k_points": {"sizes_of_spin_moments_μB": {"Eu": 5.86}, "net_spin_moment_μB_per_formula_unit": 6.0}, "list_of_orders": [{"order": "parallel spins", "energy_meV_per_magnetic_atom": 0}, {"order": "spins opposed in none of the Eu–Eu pairs at 4.42 Å, all at 6.15 Å and none at 6.60 Å", "energy_meV_per_magnetic_atom": 0.1}, {"order": "spins opposed in none of the Eu–Eu pairs at 4.42 Å, none at 6.15 Å and all at 6.60 Å", "energy_meV_per_magnetic_atom": 0.1}, {"order": "spins opposed in none of the Eu–Eu pairs at 4.42 Å, all at 6.15 Å and all at 6.60 Å", "energy_meV_per_magnetic_atom": 0.1}, {"order": "spins opposed in all of the Eu–Eu pairs at 4.42 Å, none at 6.15 Å and none at 6.60 Å", "energy_meV_per_magnetic_atom": 1.1}]}, "ground_state": {"method": "r²SCAN", "program": "dft", "energy_above_hull_meV_per_atom": 6}, "notes_on_the_results": {"notes": ["By their coarse meshes of k-points, the list's energies can be several meV off.", "The crystal lies 6 meV per atom above another structure of this formula, one built by analogy with a form of EuSnF₇, in space group P2_1/c.", "Its Eu has a moment of about 6 μB, which marks it as trivalent, or nearly so. The real trivalent ion has no moment in its ground state, since its orbital moment, which is left out here, cancels its spin. r²SCAN also puts its one empty majority-spin 4f level at or just above the Fermi level, which closes any real gap or makes it far too narrow.", "The magnetic order is undecided, since the lowest states are too close to rank with confidence. One of them has opposed spins and no net moment, and the values are for another. The pairs that F bridges at over 140° are Eu–F–Eu at 4.42 Å (163°).", "This is the lowest state found from ten collinear starts. The list's distances and energies, per Eu, are from rougher runs with fewer k-points, on the structure relaxed from parallel spins. With the full k-points, and relaxed only where that promised a gain, the best other state lies 0.1 meV per Eu higher. In the rougher runs, an opposed order at +1.3 meV per Eu has a gap in r²SCAN that is 0.13 eV wider than parallel spins'. The list leaves out further states, from +0.7 up."]}}